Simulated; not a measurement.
{"formula": "Ag4MgO6", "space_group": "R-3m", "property": "Bader charges", "method": {"name": "r²SCAN, with Bader's analysis of the density", "program": "our DFT code", "known_error": "In our tests on over 100 crystals, our DFT code's and VASP's mean charges of an element differed by 0.01 e in the median, and by about 0.3 e at most, in perchlorates, where our DFT code's match a calculation with all the electrons."}, "notes": ["Sites are numbered by element in the order of the structure's list, and are given only where an element's atoms differ by 0.05 e or more.", "A Bader charge is not an oxidation state: in a salt it's usually smaller, and in an alloy it also counts how the atoms share the space.", "Our own script averages the atoms' charges, and gives any maximum of the density on a bond between two like atoms of a non-metal or metalloid to those atoms."], "caution": "The crystal's structure or ground state is in some doubt; see the notes after the results.", "values": {"mean_charges_e": {"Ag": 1.05, "Mg": 1.75, "O": -0.99}, "charges_of_unlike_sites_e": {"Ag1": 0.79, "Ag2": 1.13}, "mean_basin_volumes_Å3": {"Ag": 19.3, "Mg": 4.6, "O": 14.3}}, "structure": {"cell": {"a": 6.737, "c": 13.396}, "sites": [["Ag", "3a", 0, 0, 0], ["Ag", "9e", 0.5, 0, 0], ["Mg", "3b", 0, 0, 0.5], ["O", "18h", 0.1371, 0.8629, 0.6004]], "relaxed_in": "r²SCAN", "starting_structure": "a calculated one from the Materials Project"}, "ground_state": {"method": "r²SCAN", "program": "our DFT code", "energy_above_hull_meV_per_atom": 88, "magnetic_order": "none"}, "notes_on_the_results": {"notes": ["The basins leave out 4% of the cell, where the density is under 0.001 electrons per bohr³.", "The remaining notes are on the crystal's structure and ground state.", "In r²SCAN, a gap as narrow as this crystal's is often half the real one, or less."]}, "run_times": {"this_property": ["Our DFT code, r²SCAN single point with Bader charges (11 atoms, 7×7×7 k-mesh): 15 s on 4 vCPUs (AMD EPYC)."]}}